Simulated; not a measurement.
{"formula": "In2AlN3", "space_group": "Cmc2_1", "property": "point defect", "of": {"defect": "interstitial In"}, "method": {"name": "HSE06 supercell at one k-point, with the atoms held where r²SCAN left them after a search in PBEsol, and corrected for its size", "program": "VASP 6.6.1, with our DFT code for the band gap and the permittivities, and pydefect 0.10.1 for the correction", "known_error": "This sort of defect wasn't checked systematically, but donors' levels deeper than 0.1 eV were 0.3 eV from measured ones on average, and anion vacancies' 0.5 eV."}, "notes": ["Charges from +3 to +1 were calculated, in a supercell of 72 atoms whose images lie 10.2 Å apart. There, at one mean-value k-point, away from Γ, VASP relaxed eight defect structures with PBEsol, and then, with r²SCAN, the best at each charge that the defect held. A relaxation stops, often at its first step in the second functional, once it is predicted to gain under 4 meV more in the first or 8 meV in the second, and that gain is counted. One that runs out of steps may have up to 50 meV left. The size correction (after Kumagai and Oba) uses a static permittivity of 10.5 to 12.1 by axis.", "Only its likeliest places were calculated, so a lower one may have been missed. Only the nearest neighbours are listed, so longer bonds may be left out.", "The remaining notes are on the crystal's structure and ground state.", "The gap in r²SCAN is typically 20 to 30% too narrow, by our tests."], "caution": "Some of these results are doubtful; see the notes after them.", "structure": {"cell": {"a": 10.206, "b": 5.874, "c": 5.442}, "sites": [["In", "8b", 0.1619, 0.1736, 0], ["Al", "4a", 0, 0.341, 0.4976], ["N", "4a", 0, 0.3681, 0.1487], ["N", "8b", 0.1512, 0.1817, 0.601]], "relaxed_in": "r²SCAN", "starting_structure": "a calculated one from the Alexandria database"}, "values": {"host_band_gap_eV": 2.06, "stable_charges": null, "transition_levels": [{"charges": "+3/+1", "above_valence_band_eV": null, "below_conduction_band_eV": null}, {"charges": "+1/0", "above_valence_band_eV": null, "below_conduction_band_eV": null}]}, "ground_state": {"method": "r²SCAN", "program": "our DFT code", "energy_above_hull_meV_per_atom": 12, "magnetic_order": "none"}, "notes_on_the_results": {"notes": ["VASP then ran HSE06 on two of the defect's structures and on the perfect cell, with the atoms held. Those are the states that were stable in r²SCAN or might become so, and the hybrid hasn't tested any other charge. The valence-band top is the perfect cell's highest level, moved by r²SCAN's step from its k-point to the true top, and the gap of 2.1 eV is HSE06's by our DFT code.", "The study in r²SCAN has these doubts. No charge more negative than +1 was calculated. The defect may rearrange again to take more carriers, so which of those are stable isn't known. The hybrid ran only on its structures, so a level beside a charge of 0 isn't settled here either.", "As the Fermi level rises through the gap, the defect's charge seems to go from +3 to +1, then 0. (+3/+1) isn't settled: at a charge of +2, the search for a trapped electron found only one that has at most a quarter of its orbital on any one atom, and whose depth this method can't give. Such a carrier can still be a small polaron that one atom shares with its neighbours. By r²SCAN or r²SCAN+rVV10, with the self-interaction taken out, most that we examined had over two thirds of their orbital on seven atoms. Whatever that state's energy, the charges +3 and +1 cross 1.88 eV above the valence-band top and 0.18 eV below the conduction-band bottom. The charge of +1 may not be stable at all, since the state at a charge of +2 may lie lower. (+1/0) is shallow: no supercell had that charge, and a hydrogen-like model with a calculated band mass of 0.17 free-electron masses binds it by roughly 0.019 eV. No negative state was found to be stable in the gap.", "Counting from the valence-band top, the study from r²SCAN's energies, in the same gap, has (+3/+1) unsettled at 1.88 eV; (+1/0) shallow, about 0.019 eV from the conduction-band bottom by a hydrogen-like model. Not all of that study's levels are settled.", "At a charge of +3, it has 4 N at 2.09 to 2.32 Å, and one In atom has moved 0.9 Å away from it. At a charge of +1, it has 3 N at 2.12 to 2.43 Å and 1 In at 2.55 Å, and one In atom has moved 0.9 Å away from it.", "No run was made at a charge of 0, so a deeper state there isn't ruled out. No run was made at a negative charge, since the search stops where PBEsol shows no level of the defect's own for more electrons, so such a state isn't ruled out."]}, "run_times": {"this_property": ["Our DFT code, r²SCAN single point (12 atoms, 72 k-points): 8 s on 4 vCPUs (Intel Xeon Platinum 8259CL).", "Our DFT code, HSE06 single point with band energies (12 atoms, 90 k-points, bands at 1 k-point): 50 s on 16 vCPUs (AMD EPYC).", "Our DFT code, r²SCAN single point with band energies (12 atoms, 150 k-points, bands at 4 k-points): 12 s on 4 vCPUs (AMD EPYC).", "Our DFT code, r²SCAN DFPT Γ-point phonons, permittivity and Born charges with their ground state (12 atoms, 144 k-points, 576-point k-mesh for the density and further k-points of its own for the field's response): 8.1 min on 4 vCPUs (Intel Xeon 6975P-C).", "pydefect, finite-size charge corrections, 16 runs: 2 to 4 s each on 4 vCPUs, summing to 36 s.", "Its runs, timed or not, include those on the perfect crystal, and the semilocal search for the defect's structures."]}}